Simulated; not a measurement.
{"formula": "TeSe2", "space_group": "P1", "property": "spontaneous polarisation and its reversal", "method": {"name": "r²SCAN+rVV10, with a search for a non-polar structure from which the Berry phase could be followed, at 0 K", "program": "The DFT code, with our own scripts for that search", "known_error": "In our tests on eight crystals a second program repeated the reference's energy within about 4 meV per atom, but those references all had sound paths to their crystals, and lay less than 200 meV per atom above them."}, "notes": ["The reference was relaxed with its symmetry held, and is given with its own axes, origin and order of sites.", "References were sought only in the crystal's primitive cell. An antipolar order that needs a larger cell wasn't tried, and could lie far lower, even below the crystal.", "The values leave out spin–orbit coupling.", "The remaining notes are on the crystal's structure and ground state.", "Without spin–orbit coupling, a narrow gap in r²SCAN+rVV10 of a compound of Sb, Te, Hg or Tl can be too wide as well as too narrow."], "caution": "Some of these results are doubtful; see the notes after them.", "structure": {"cell": {"a": 4.347, "b": 5.297, "c": 7.586, "alpha": 90.43, "beta": 90.72, "gamma": 90.34}, "sites": [["Te", "1a", 0, 0, 0], ["Te", "1a", 0.4134, 0.6482, 0.1375], ["Se", "1a", 0.3912, 0.3296, 0.8771], ["Se", "1a", 0.5907, 0.9794, 0.5094], ["Se", "1a", 0.9226, 0.6515, 0.6199], ["Se", "1a", 0.9254, 0.3112, 0.4011]], "relaxed_in": "r²SCAN+rVV10", "starting_structure": "a calculated one from the Alexandria database"}, "values": {"spontaneous_polarisation_μC_per_cm2": null, "switching_barrier_upper_bound_meV_per_atom": null, "polar_well_depth_upper_bound_meV_per_atom": null, "ideal_switching_field_upper_bound_MV_per_cm": null, "reference_energy_above_the_crystal_meV_per_atom": 68.2, "reference_structure": {"space_group": "P-1", "cell": {"a": 4.347, "b": 5.559, "c": 6.88, "alpha": 92.28, "beta": 94.82, "gamma": 90.18}, "sites": [["Te", "2i", 0.1879, 0.3126, 0.4271], ["Se", "2i", 0.2603, 0.0569, 0.7428], ["Se", "2i", 0.3379, 0.6507, 0.0603]]}}, "ground_state": {"method": "r²SCAN+rVV10", "program": "dft", "energy_above_hull_meV_per_atom": 21, "magnetic_order": "none"}, "notes_on_the_results": {"notes": ["No polarisation or barrier is given. The reference is a non-polar structure halfway to the reversed crystal, but it has no gap, or one under 0.15 eV, in r²SCAN+rVV10 (whose gaps are usually too narrow). Each atom is taken straight to a nearby place of its kind in the reversed copy, so routes on which a group turns far, and most on which layers slide, aren't tried.", "With no path to it, a reference this high says little of how firmly the crystal is polar, and no depth is given for the polar well.", "The search went on to far references, which take a large shear, or a shift of over 1.2 Å for some atom or 0.56 Å as a root mean square, but any that DFT was given couldn't be relaxed, or changed too far as it relaxed.", "The remaining notes are on the crystal's structure and ground state.", "The crystal lies 21 meV per atom above another structure of this formula, one from the Materials Project in space group C2."]}, "run_times": {"this_property": ["r²SCAN+rVV10 relaxation, 6 runs (6 atoms): from 28 s (120 k-points, 14 steps) to 56 s (594 k-points, 10 steps) on 16 vCPUs, summing to 3.7 min.", "r²SCAN+rVV10 single point with band energies, 2 runs (6 atoms, 140 k-points): 7 s (bands at 79 k-points) and 14 s (bands at 371 k-points) on 16 vCPUs (Intel Xeon).", "r²SCAN+rVV10 single point with band energies, 2 runs (6 atoms, 140 k-points): 22 s (bands at 14 k-points) and 24 s (bands at 30 k-points) on 4 vCPUs (Intel Xeon).", "Together these used 68 vCPU-minutes."]}}